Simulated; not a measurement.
{"property": "how strain changes a hop's barrier", "host": "zinc-blende ZnS", "formula": "ZnS", "defect": "an interstitial Zr", "symbol": "Zr_i", "method": "Plane-wave PAW DFT, in a supercell of 256 sites with one k-point away from Γ, Gaussian smearing of 0.01 eV and no symmetry, at 0 K and without vibrations, dispersion or spin–orbit coupling. The starts are the lowest form and the highest saddle of the lowest path for long-range travel that a search with elastic bands had found in r²SCAN, without strain and with an older build. r²SCAN relaxed the atoms to 0.005 eV/Å without strain, and to 0.01 at each strain of the series. The saddle, to twice those forces, came from a minimum-mode search that tested its curvature and order once but not its ends, and was mostly followed by relaxations across that mode and our own Newton steps along it. HSE06 and PBEsol each moved the atoms again, without strain. Each method has its own lattice and elastic constants, and its cutoff's middle is 450 eV in r²SCAN, 390 eV in HSE06 and 390 eV in PBEsol. Each relaxed cell was searched for lower electronic states. A strained one starts from the unstrained structure and magnetic order, so another form may come lower under strain. Dipoles come from the stress less the perfect supercell's, averaged over the defect's own symmetry. Charged formation energies have Kumagai and Oba's correction, with r²SCAN's static permittivity and its slope in the strain. Their dipoles take the band edge's own slope, in place of the program's estimated offset. A barrier is a plain difference of energies.", "known_error": "This kind missed its check against measurements. The main methods missed five measured migration volumes, all small, by 93% of their mean size on average. Only one was in a host with a gap, germanium, where r²SCAN has the right sign but over twice the size. No saddle's anisotropy was checked. A migration volume can depend on the supercell's size, mostly in oxides and Ge. In r²SCAN a larger supercell changed 13 of 77 migration volumes by over 10% and 0.5 Å³, with a median of 19% among those. Ten of them were among the 32 in oxides, and two among the five in Ge.", "definitions": "Strain and stress are positive in tension. The conventional cell's a lies along x and its b in the plane of x and y, and tensors are listed as xx, yy, zz, yz, xz and xy. The elastic dipole is minus the formation energy's slope in the strain, with the atoms' chemical potentials fixed. The relaxation volume is that energy's slope in the pressure, where 1 Å³ is 6.24 meV/GPa. It's the crystal's change of volume at a fixed number of sites. An atom's listed neighbours are only its nearest, and may leave out bonds that are over about a tenth longer. A charged defect's values depend on where its electrons go, and have the Fermi level tied to the valence band's top unless they name the conduction band. Where a strain splits either edge, dipoles and slopes take its mean. The barrier is the saddle's energy over the lowest form's, which needn't lie beside it, and leaves out the defect's formation. The migration dipole is the saddle's less the mean over the lowest form's orientations, and a positive migration volume means that pressure raises the barrier. Under biaxial strain the crystal is a film on the named plane with a free face, and under uniaxial stress a bar along the named direction with free sides, both by linear elasticity. Slopes are for the printed orientation under each equivalent plane or direction. The series takes at each sign the one that lowers the energy most, as if the defect could turn, and does so for the form and the saddle separately, so it gives the easiest copy of this hop, which needn't be enough for long-range travel. The barrier's slopes hold only while a strain splits the lowest form's orientations by less than kT.", "notes": ["Another saddle on the path lay within 0.15 eV of this one, and could become the highest under strain.", "This charge needn't be the stable one at a given Fermi level."], "host_crystal": {"space_group": "F-43m", "a_b_c_Å": {"r²SCAN": [5.39, 5.39, 5.39], "HSE06": [5.425, 5.425, 5.425], "PBEsol": [5.357, 5.357, 5.357]}, "volume_per_atom_Å3": {"r²SCAN": 19.58, "HSE06": 19.96, "PBEsol": 19.21}, "bulk_modulus_GPa": {"r²SCAN": 79, "HSE06": 75, "PBEsol": 79}, "elastic_constants_in_r²SCAN_GPa": {"C11": 107, "C12": 64, "C44": 50}, "band_gap_eV": {"r²SCAN": 2.71, "HSE06": 3.28, "PBEsol": 2.09}, "gap_under_pressure_meV_per_GPa": {"r²SCAN": 58.5, "HSE06": 63.2, "PBEsol": 54.6}}, "lowest_form": {"charge": 2, "net_spin_μB": 0, "structure_in_r²SCAN": {"point_group_within_0.04_Å": "3m", "in_words": "One Zr lies between the sites, with 3 S at 2.51 Å, 1 Zn at 2.53 Å, 3 Zn at 2.97 Å and 3 S at 3.00 Å. One Zn has 1 S at 2.16 Å and 1 Zr at 2.53 Å, and lies 0.80 Å from a site of Zn, which in the perfect crystal has 4 neighbours at a mean 2.33 Å. The host's other largest moves are S by 0.62 Å, Zn by 0.37 Å, Zn by 0.37 Å and Zn by 0.37 Å.", "nearest_atoms_Å": ["Zn 0.73 0.73 0.73", "Zr -0.73 -0.73 -0.73", "S 1.97 1.98 1.97", "S -1.27 -1.27 1.66", "S 1.66 -1.27 -1.27", "S -1.27 1.66 -1.27", "Zn 0.38 -2.67 -2.67", "Zn -2.67 0.39 -2.67", "Zn -2.68 -2.67 0.39", "S -1.06 -1.06 -3.70", "S -1.06 -3.70 -1.06", "S -3.70 -1.06 -1.06"]}, "Bader_charges_and_volumes_in_r²SCAN": "Zr +1.83 e and 13.9 Å³; Zn +0.39 e and 19.5 Å³; the perfect host's S -0.97 e and 26.1 Å³; the perfect host's Zn +0.97 e and 13.1 Å³", "elastic_dipole_eV": {"r²SCAN": [15.9, 15.9, 15.9, 0.8, 0.8, 0.8], "HSE06": [14.7, 14.7, 14.7, 0.6, 0.6, 0.6], "PBEsol": [14.9, 14.9, 14.9, 0.6, 0.6, 0.6]}, "relaxation_volume_Å3": {"r²SCAN": 32.5, "HSE06": 31.4, "PBEsol": 30.2}, "relaxation_volume_with_the_Fermi_level_at_the_conduction_band_Å3": {"r²SCAN": 51.2, "HSE06": 51.7, "PBEsol": 47.7}}, "saddle": {"charge": 2, "net_spin_μB": 0, "structure_in_r²SCAN": {"point_group_within_0.04_Å": "m", "in_words": "One Zr has 3 S at 2.45 to 2.53 Å, 1 Zn at 2.61 Å and 2 Zn at 3.22 Å, and lies 1.04 Å from a site of Zn, which in the perfect crystal has 4 neighbours at a mean 2.33 Å. One Zn lies between the sites, with 3 S at 2.46 to 2.57 Å, 1 Zn at 2.46 Å, 1 Zr at 2.61 Å and 2 Zn at 2.71 Å. The host's other largest moves are S by 0.43 Å, S by 0.43 Å and Zn by 0.41 Å.", "nearest_atoms_Å": ["Zr 0.10 0.92 0.92", "Zn -0.10 -0.92 -0.92", "S -0.60 -1.09 2.14", "S -0.60 2.14 -1.09", "Zn 1.30 -2.35 -2.36", "S 2.36 -0.84 -0.84", "S 2.27 1.84 1.84", "S -0.35 -0.87 -3.48", "S -0.35 -3.48 -0.87", "Zn -1.91 -2.30 0.54", "Zn -1.91 0.54 -2.30", "Zn -1.83 3.46 0.46", "Zn -1.83 0.46 3.46"]}, "Bader_charges_and_volumes_in_r²SCAN": "Zr +1.86 e and 15.6 Å³; Zn +0.38 e and 14.1 Å³", "elastic_dipole_eV": {"r²SCAN": [13.5, 15.1, 15.1, -2.0, -0.6, -0.6], "HSE06": [12.7, 14.2, 14.2, -1.8, -0.9, -0.9], "PBEsol": [12.3, 13.9, 13.9, -2.4, 0.1, 0.1]}, "relaxation_volume_Å3": {"r²SCAN": 29.7, "HSE06": 29.3, "PBEsol": 27.1}, "relaxation_volume_with_the_Fermi_level_at_the_conduction_band_Å3": {"r²SCAN": 48.4, "HSE06": 49.5, "PBEsol": 44.6}}, "hop": {"largest_moves_between_its_ends": "Zn by (2.0, 1.3, 1.1) Å and Zr by (-0.8, 1.0, 1.2) Å", "barrier_eV": {"r²SCAN": 0.77, "HSE06": 0.87, "PBEsol": 0.73}, "migration_dipole_eV": {"r²SCAN": [-2.5, -0.8, -0.8, -2.0, -0.6, -0.6], "HSE06": [-2.0, -0.5, -0.5, -1.8, -0.9, -0.9], "PBEsol": [-2.6, -1.0, -1.0, -2.4, 0.1, 0.1]}, "migration_volume_Å3": {"r²SCAN": -2.8, "HSE06": -2.2, "PBEsol": -3.1}, "slopes_of_the_barrier": {"meV_per_%_of_biaxial_strain": {"(0 0 1), (0 1 0)": {"r²SCAN": 23, "HSE06": 20, "PBEsol": 24}, "(1 0 0)": {"r²SCAN": -14, "HSE06": -14, "PBEsol": -12}}, "meV_per_%_of_strain_under_uniaxial_stress": {"[1 1 0], [1 0 1]": {"r²SCAN": 18, "HSE06": 19, "PBEsol": 11}, "[1 -1 0], [1 0 -1]": {"r²SCAN": 6, "HSE06": 1, "PBEsol": 14}, "[0 1 1]": {"r²SCAN": 13, "HSE06": 10, "PBEsol": 17}, "[0 1 -1]": {"r²SCAN": -27, "HSE06": -25, "PBEsol": -30}}}, "classical_rates_with_an_assumed_prefactor_of_1e13_per_s": {"at_400_°C": {"log10_of_hops_per_s": {"r²SCAN": 7.2, "HSE06": 6.5, "PBEsol": 7.5}, "factor_at_1_GPa_of_pressure": {"r²SCAN": 1.4, "HSE06": 1.3, "PBEsol": 1.4}, "range_of_the_methods_in_decades": 1.0}}}, "agreement_of_the_methods": "Each of the defect's volumes and slopes has 3 methods. Of the 11 that aren't close to zero, they agree on every sign, and their range is a median 17% of the largest size.", "series_in_r²SCAN": {"hydrostatic_pressure": {"volume_change_%": [-1.5, 0.0, 1.5], "pressure_GPa": [1.22, 0.0, -1.14], "lowest_form": {"mean_distance_from_Zr_to_its_3_nearest_S_Å": [2.509, 2.512, 2.514]}, "saddle": {"mean_distance_from_Zr_to_its_3_nearest_S_Å": [2.473, 2.476, 2.479]}, "barrier_eV": [0.749, 0.771, 0.79]}, "biaxial_strain_on_(0 0 1)_unless_another_is_named": {"strain_%": [-2.0, -1.0, 0.0, 1.0, 2.0], "stress_GPa": [-2.03, -0.98, 0.0, 0.92, 1.78], "volume_change_per_unit_strain": 0.8, "lowest_form": {"mean_distance_from_Zr_to_its_3_nearest_S_Å": [2.508, 2.51, 2.512, 2.513, 2.513]}, "saddle": {"plane": ["(0 0 1)", "(0 0 1)", null, "(1 0 0)", "(1 0 0)"], "mean_distance_from_Zr_to_its_3_nearest_S_Å": [2.475, 2.476, 2.476, 2.481, 2.486]}, "barrier_eV": [0.718, 0.746, 0.771, 0.757, 0.742]}, "uniaxial_stress_along_[1 1 0]_unless_another_is_named": {"strain_%": [-1.0, 0.0, 1.0], "stress_GPa": [-0.99, 0.0, 0.96], "volume_change_per_unit_strain": 0.41, "lowest_form": {"direction": ["[1 -1 0]", null, "[1 1 0]"], "mean_distance_from_Zr_to_its_3_nearest_S_Å": [2.506, 2.512, 2.508]}, "saddle": {"direction": ["[1 1 0]", null, "[0 1 -1]"], "mean_distance_from_Zr_to_its_3_nearest_S_Å": [2.473, 2.476, 2.482]}, "barrier_eV": [0.763, 0.771, 0.753]}}, "run_times": ["r²SCAN relaxation and search for lower states of the perfect supercell, in the DFT code (256 atoms): 191 s on 32 vCPUs (AMD EPYC).", "r²SCAN relaxation and search for lower states, in the DFT code (257 atoms): 498 s on 32 vCPUs (AMD EPYC 9755).", "r²SCAN relaxations and searches for lower states under strain of the perfect supercell, in the DFT code, 6 runs (256 atoms): 303 to 923 s each on 32 vCPUs (AMD EPYC, Intel Xeon).", "r²SCAN relaxations and searches for lower states under strain, in the DFT code (257 atoms): 3,906 s on 32 vCPUs (Intel Xeon 6975P-C).", "r²SCAN saddle search and search for lower states, in the DFT code (257 atoms): 1,479 s on 32 vCPUs (AMD EPYC 9755).", "r²SCAN saddle searches and searches for lower states under strain, in the DFT code (257 atoms): 4,193 s on 32 vCPUs (AMD EPYC 9755).", "HSE06 relaxation and search for lower states of the perfect supercell, in the DFT code (256 atoms): 50 s on one H200.", "HSE06 relaxation and search for lower states, in the DFT code (257 atoms): 75 s on one H100.", "HSE06 saddle search and search for lower states, in the DFT code (257 atoms): 86 s on one H100.", "PBEsol relaxation and search for lower states of the perfect supercell, in the DFT code (256 atoms): 278 s on 16 vCPUs (Intel Xeon).", "PBEsol relaxation and search for lower states, in the DFT code (257 atoms): 366 s on 16 vCPUs (AMD EPYC 9755).", "PBEsol saddle search and search for lower states, in the DFT code (257 atoms): 387 s on 16 vCPUs (AMD EPYC 9755)."]}